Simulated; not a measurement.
{"material": "amorphous SiO₂/largely crystalline HfO₂ with an oxide layer of 75% Y and 25% Gd", "family": "dipole layers between amorphous silica and largely crystalline hafnia", "design": {"dopant": "Y", "codopant": "Gd", "share": 25}, "added_cations_1e14_per_cm2": {"Gd": 1.81, "Y": 5.44}, "method": "Learned potentials made this structure. NEP89 quenched the two films, and PET-MAD relaxed them, and then, with every mass set to 25 u, melted the middle of the stack at 5000 K, held it at 3200 K for 4.5 ps, cooled it to 1400 K in 9 ps and then to 100 K, and relaxed it. r²SCAN in VASP at 420 eV (PAW, Γ point, dipole correction) then relaxed it for up to 12 steps, towards 0.12 eV/Å. Atoms tagged 0 stayed where the potentials put them, and those tagged 2 moved as one body. A threshold shift is the vacuum step of a blank, which is the same stack with a layer of HfO₂, less this stack's. The learned potential is poor for open 4f shells, so it melted Y in place of Gd, and only the DFT relaxation tells the two apart. There Gd is trivalent, with its 4f electrons held in the core, so their levels are left out of the gap. Our DFT code has no PAW file of Eu, Gd or Yb with 4f in the core, so VASP calculated these cells. The undoped ones are our DFT code's.", "check_against_measurements": "This method missed its check: for six elements, differences between mean shifts were 0.32 V off, where 0.25 was allowed and predicting no change gives 0.44. That supports a large change's direction, and not its size. The other quantities are unchecked. Measured with Gd alone, in other stacks: about −0.35 V from a cap of unknown dose, though +0.11 V without the gate's silicon overlayer (Caraveo-Frescas et al., Applied Physics Letters, 2012). Measured with Y alone, in other stacks: −0.14 V for 0.1 nm of its oxide, and −0.22 V for 0.7 nm (Zheng et al., IEEE Transactions on Electron Devices, 2022).", "limits": "There is no silicon channel, gate metal or fixed charge, and the layer was put at the interface by hand. The potentials have no explicit long-range electrostatics. PET-MAD's energies favour large dipoles more than r²SCAN's do, so it probably exaggerates differences between layers. The slab's free faces can set its gap. The melt's height is fixed by an assumed volume for each oxide, which the added thickness mostly repeats.", "note": "This is one small glass. Its step scatters from glass to glass by 0.6 to 1.2 V, depending on the layer, so only the mean of many is a prediction. A state's shares are of its weight inside VASP's PAW spheres, and another division would give other shares.", "zero_of_the_shifts": "The blank only adds HfO₂ to HfO₂, which should shift nothing, yet its vacuum step lies 0.26 ± 0.05 V from that of the stack with no layer, for an unknown cause. So the zero of these shifts is unsure by about that much, and those from the blank were mostly more negative than the measured ones.", "threshold_shift_of_all_cells_V": {"mean": -0.417, "standard_error": 0.066, "cells": 128, "mean_from_the_stack_with_no_layer": -0.152}, "r2SCAN": {"vacuum_step_hafnia_less_silica_eV": -1.993, "slab_gap_eV": 4.014, "highest_filled_state_shares": {"O": 0.93, "Si": 0.0, "Hf": 0.0, "Y": 0.06, "Gd": 0.0}, "lowest_empty_state_shares": {"O": 0.15, "Si": 0.0, "Hf": 0.85, "Y": 0.0, "Gd": 0.0}, "threshold_shift_V": 0.405, "largest_force_left_eV_per_angstrom": 0.389, "dopants": {"Gd": {"effective_coordination_number": 5.1, "oxygen_bond_angstrom": 2.266, "share_of_its_oxygens_on_Si": 0.22, "share_of_its_oxygens_on_Hf": 0.78}, "Y": {"effective_coordination_number": 5.1, "oxygen_bond_angstrom": 2.231, "share_of_its_oxygens_on_Si": 0.42, "share_of_its_oxygens_on_Hf": 0.58}}, "Si_O_Si_bridges": 43, "oxygens_on_one_Si": 10, "O_O_bonds": 0}, "structure_from_the_learned_potentials": {"cell_angstrom": [10.5, 10.5, 29.0], "elements": "O Si O O Si O O O O O O O Si Si O O Si Si O O Si O O O O O O Si Si O Si Si O Si Si Si O Si O O O Si Si O O O O O Si Si O O Si Si O O O O O O Si O O O O Si O O O O Si O O O O Hf O O Hf O O O O O O O Hf O O O O O O Hf O O O O Hf O O O Hf Hf O O Hf Hf O O O O O O O O Hf O Hf O Hf Hf O Hf O Hf O Hf O Hf Hf O Hf O O Hf O Hf Hf O O Hf O Hf O Y O O Y Y O Y O O O Y Gd O O Y O O Gd O", "tags": "11101010001001110000010010011111101100010101111100010010000101001011001012222211221111222121212211221211112221111112122212222121211121212221121111111111111111111111", "positions_angstrom": [[1.934, 5.22, 9.949], [2.61, 10.298, 12.587], [8.14, 2.488, 11.868], [10.174, 3.996, 5.109], [5.154, 0.372, 10.921], [6.128, 1.006, 5.587], [5.413, 1.588, 9.891], [4.032, 7.667, 8.21], [0.287, 7.834, 7.425], [8.171, 8.088, 7.775], [3.791, 7.302, 16.335], [9.475, 1.37, 5.5], [5.433, 10.312, 6.481], [3.07, 4.179, 9.371], [10.079, 8.86, 9.737], [9.309, 0.072, 11.584], [9.619, 8.668, 8.175], [2.504, 10.096, 6.743], [2.319, 4.42, 5.488], [2.261, 8.677, 5.941], [0.765, 8.012, 5.881], [6.947, 6.942, 9.875], [1.303, 0.606, 6.37], [10.314, 9.224, 5.27], [1.469, 10.368, 11.412], [5.412, 8.695, 6.164], [7.575, 3.194, 5.411], [3.684, 7.601, 11.847], [2.411, 6.444, 16.001], [4.337, 4.315, 10.378], [6.647, 6.855, 11.477], [8.048, 1.037, 11.244], [10.11, 4.037, 9.708], [4.936, 7.294, 6.906], [4.562, 4.746, 11.925], [1.038, 3.899, 10.461], [6.409, 2.52, 7.714], [6.594, 1.3, 8.775], [6.242, 6.45, 7.353], [2.12, 2.866, 9.698], [8.523, 5.543, 8.333], [0.013, 9.529, 11.19], [10.264, 0.127, 6.154], [7.952, 1.082, 9.588], [0.968, 3.691, 12.019], [0.191, 8.368, 12.248], [6.135, 5.291, 11.882], [7.896, 7.108, 12.405], [9.132, 2.937, 5.818], [0.816, 5.0, 5.741], [6.099, 10.469, 7.964], [2.887, 7.88, 10.447], [6.217, 2.586, 6.088], [9.75, 4.507, 8.207], [3.534, 6.023, 12.343], [9.269, 3.171, 7.422], [0.504, 5.069, 7.339], [4.152, 6.164, 6.03], [0.719, 6.55, 5.177], [4.592, 9.662, 10.02], [3.755, 4.588, 6.26], [5.309, 7.749, 11.764], [2.544, 9.824, 8.335], [3.454, 4.271, 7.824], [2.364, 0.564, 13.99], [7.463, 6.754, 8.346], [4.422, 3.626, 13.063], [6.593, 0.266, 11.721], [3.888, 0.28, 6.34], [4.923, 3.544, 5.762], [3.465, 8.793, 9.232], [9.679, 10.195, 7.617], [8.733, 0.65, 20.159], [2.68, 2.408, 21.871], [10.454, 2.4, 22.066], [4.084, 7.65, 22.361], [2.712, 0.651, 23.822], [7.964, 0.652, 23.822], [8.053, 5.946, 16.249], [6.62, 7.393, 19.658], [10.448, 5.897, 22.07], [7.958, 4.151, 23.836], [3.803, 4.053, 20.271], [1.408, 4.216, 19.406], [1.125, 0.629, 20.033], [0.974, 3.285, 15.484], [9.331, 4.147, 22.361], [2.708, 4.149, 23.831], [0.273, 0.645, 23.88], [6.922, 2.496, 14.375], [2.671, 5.894, 21.874], [3.706, 9.41, 18.092], [7.921, 5.894, 21.875], [4.999, 7.783, 18.382], [7.93, 2.41, 21.875], [10.454, 9.395, 22.062], [6.167, 9.636, 18.617], [1.395, 7.585, 19.617], [1.422, 2.399, 23.453], [7.96, 7.648, 23.826], [6.711, 5.643, 14.683], [5.519, 7.654, 23.891], [5.089, 5.655, 15.81], [10.152, 0.602, 18.446], [3.77, 0.643, 20.111], [9.126, 4.189, 20.311], [4.084, 4.151, 22.36], [6.672, 2.403, 23.458], [5.2, 9.399, 22.069], [6.331, 6.761, 17.066], [6.359, 2.009, 18.612], [6.688, 4.36, 19.645], [1.556, 6.093, 17.381], [3.728, 2.385, 18.189], [3.886, 7.712, 20.135], [0.269, 7.648, 23.886], [5.045, 3.879, 18.621], [5.524, 0.651, 23.883], [9.336, 7.646, 22.358], [5.517, 4.151, 23.89], [7.764, 9.181, 19.771], [4.09, 0.653, 22.357], [2.708, 7.648, 23.828], [6.668, 5.9, 23.461], [5.205, 2.404, 22.068], [7.895, 2.616, 19.828], [5.197, 5.902, 22.075], [2.35, 9.443, 19.65], [2.678, 9.398, 21.873], [2.523, 5.882, 19.653], [8.036, 5.914, 19.811], [9.122, 7.642, 20.237], [1.42, 9.395, 23.453], [1.171, 2.0, 17.901], [7.93, 9.398, 21.874], [2.32, 2.329, 19.694], [0.266, 4.146, 23.887], [9.341, 0.647, 22.356], [6.67, 9.4, 23.455], [8.972, 9.402, 18.256], [9.636, 0.89, 16.365], [1.416, 5.895, 23.457], [1.08, 9.682, 17.896], [4.864, 0.624, 18.072], [5.313, 0.984, 16.167], [4.986, 1.757, 14.074], [9.089, 2.466, 18.294], [9.083, 5.884, 18.089], [10.424, 7.78, 17.869], [7.64, 2.16, 16.375], [8.696, 4.07, 16.156], [1.343, 4.649, 13.865], [4.042, 0.624, 12.112], [5.694, 4.025, 16.721], [1.351, 6.809, 14.843], [9.666, 7.332, 13.699], [1.158, 1.222, 15.763], [9.217, 7.454, 15.879], [3.171, 5.092, 15.372], [7.856, 4.15, 13.199], [9.696, 5.208, 13.742], [4.182, 5.755, 18.383], [0.144, 3.983, 17.461], [3.135, 8.756, 12.85]]}, "structure_after_r2SCAN": {"cell_angstrom": [10.5, 10.5, 29.0], "elements": "O Si O O Si O O O O O O O Si Si O O Si Si O O Si O O O O O O Si Si O Si Si O Si Si Si O Si O O O Si Si O O O O O Si Si O O Si Si O O O O O O Si O O O O Si O O O O Si O O O O Hf O O Hf O O O O O O O Hf O O O O O O Hf O O O O Hf O O O Hf Hf O O Hf Hf O O O O O O O O Hf O Hf O Hf Hf O Hf O Hf O Hf O Hf Hf O Hf O O Hf O Hf Hf O O Hf O Hf O Y O O Y Y O Y O O O Y Gd O O Y O O Gd O", "tags": "11101010001001110000010010011111101100010101111100010010000101001011001012222211221111222121212211221211112221111112122212222121211121212221121111111111111111111111", "positions_angstrom": [[1.863, 5.024, 9.995], [2.486, 10.191, 12.475], [8.081, 2.246, 11.901], [10.174, 3.996, 5.109], [5.095, 0.308, 10.916], [6.128, 1.006, 5.587], [5.412, 1.555, 9.917], [4.032, 7.667, 8.21], [0.287, 7.834, 7.425], [8.171, 8.088, 7.775], [3.044, 6.553, 15.998], [9.475, 1.37, 5.5], [5.433, 10.312, 6.481], [2.993, 4.03, 9.327], [10.023, 8.738, 9.75], [9.235, -0.083, 11.603], [9.619, 8.668, 8.175], [2.504, 10.096, 6.743], [2.319, 4.42, 5.488], [2.261, 8.677, 5.941], [0.765, 8.012, 5.881], [6.9, 6.931, 9.841], [1.303, 0.606, 6.37], [10.314, 9.224, 5.27], [1.35, 10.198, 11.322], [5.412, 8.695, 6.164], [7.575, 3.194, 5.411], [3.481, 7.539, 11.756], [1.614, 5.758, 15.77], [4.177, 4.069, 10.439], [6.44, 6.843, 11.388], [7.973, 0.828, 11.205], [10.036, 3.965, 9.695], [4.936, 7.294, 6.906], [4.368, 4.746, 11.89], [0.963, 3.659, 10.365], [6.409, 2.52, 7.714], [6.594, 1.3, 8.775], [6.242, 6.45, 7.353], [2.024, 2.707, 9.495], [8.523, 5.543, 8.333], [-0.098, 9.349, 11.226], [10.264, 0.127, 6.154], [7.955, 1.033, 9.564], [0.883, 3.258, 11.884], [-0.012, 8.257, 12.375], [5.944, 5.258, 11.72], [7.549, 7.303, 12.384], [9.132, 2.937, 5.818], [0.816, 5.0, 5.741], [6.099, 10.469, 7.964], [2.698, 7.848, 10.363], [6.217, 2.586, 6.088], [9.75, 4.507, 8.207], [3.353, 5.99, 12.288], [9.269, 3.171, 7.422], [0.504, 5.069, 7.339], [4.152, 6.164, 6.03], [0.719, 6.55, 5.177], [4.483, 9.638, 10.014], [3.755, 4.588, 6.26], [5.074, 7.687, 11.575], [2.544, 9.824, 8.335], [3.454, 4.271, 7.824], [2.1, 0.445, 13.867], [7.463, 6.754, 8.346], [4.251, 3.771, 13.182], [6.552, 0.018, 11.568], [3.888, 0.28, 6.34], [4.923, 3.544, 5.762], [3.399, 8.763, 9.211], [9.679, 10.195, 7.617], [7.791, -0.105, 19.757], [1.688, 1.628, 21.425], [9.462, 1.619, 21.62], [3.092, 6.869, 21.915], [1.72, -0.129, 23.376], [6.972, -0.129, 23.376], [7.238, 5.359, 15.872], [5.68, 6.637, 19.251], [9.456, 5.116, 21.624], [6.966, 3.37, 23.391], [2.896, 3.184, 19.803], [0.481, 3.453, 19.065], [0.191, -0.13, 19.652], [-0.041, 2.588, 15.229], [8.339, 3.366, 21.915], [1.716, 3.368, 23.386], [-0.719, -0.136, 23.435], [6.155, 1.838, 13.995], [1.679, 5.114, 21.428], [2.787, 8.644, 17.677], [6.929, 5.114, 21.43], [4.079, 6.984, 17.975], [6.938, 1.63, 21.43], [9.462, 8.614, 21.616], [5.235, 8.848, 18.211], [0.478, 6.844, 19.325], [0.429, 1.619, 23.007], [6.968, 6.867, 23.38], [5.999, 5.293, 14.323], [4.527, 6.874, 23.445], [4.25, 4.968, 15.194], [9.239, -0.176, 18.091], [2.822, -0.119, 19.695], [8.129, 3.402, 19.864], [3.092, 3.37, 21.915], [5.68, 1.622, 23.012], [4.208, 8.619, 21.623], [5.434, 5.844, 16.735], [5.226, 1.254, 18.474], [5.757, 3.623, 19.008], [0.732, 5.41, 17.126], [2.726, 1.564, 17.658], [2.957, 6.959, 19.718], [-0.723, 6.867, 23.44], [4.053, 3.099, 18.096], [4.532, -0.13, 23.438], [8.344, 6.865, 21.912], [4.525, 3.37, 23.444], [6.811, 8.416, 19.355], [3.098, -0.128, 21.911], [1.716, 6.867, 23.382], [5.676, 5.119, 23.015], [4.213, 1.623, 21.622], [6.888, 1.844, 19.397], [4.205, 5.122, 21.629], [1.443, 8.683, 19.251], [1.686, 8.618, 21.427], [1.581, 5.134, 19.248], [7.04, 5.135, 19.37], [8.157, 6.872, 19.8], [0.428, 8.614, 23.007], [0.177, 1.273, 17.584], [6.938, 8.617, 21.428], [1.4, 1.566, 19.278], [-0.726, 3.366, 23.441], [8.349, -0.134, 21.91], [5.678, 8.619, 23.009], [8.034, 8.678, 17.87], [8.875, 0.031, 15.938], [0.424, 5.114, 23.011], [0.172, 8.923, 17.569], [3.964, -0.156, 17.689], [4.73, 0.324, 15.923], [4.114, 1.706, 14.232], [8.042, 1.619, 17.821], [8.208, 5.126, 17.733], [9.503, 7.037, 17.638], [6.947, 1.191, 15.828], [7.718, 3.412, 15.681], [0.365, 4.055, 13.727], [3.898, 0.567, 12.067], [4.522, 3.224, 16.092], [0.6, 6.289, 14.658], [9.231, 7.074, 13.612], [0.42, 0.553, 15.479], [8.432, 6.88, 15.681], [2.232, 4.391, 15.064], [7.15, 3.636, 13.144], [8.896, 4.89, 13.557], [3.242, 4.991, 18.058], [-0.896, 3.244, 17.196], [2.989, 8.67, 12.807]]}, "run_times": ["melt and quench of 2 cells with the learned potential PET-MAD, 64 runs (164 atoms): 2,762 to 4,802 s each on 4 vCPUs (AMD EPYC, Intel Xeon).", "r²SCAN relaxation in VASP, 128 runs (164 atoms): 996 to 7,577 s each on 16 vCPUs (AMD EPYC, Intel Xeon).", "HSE06 single point in VASP, 4 runs (164 atoms): 1,537 to 2,194 s each on 16 vCPUs (AMD EPYC, Intel Xeon)."]}